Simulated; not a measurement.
{"formula": "AuSn4As3", "space_group": "R3m", "property": "orbital make-up of the electronic states", "method": {"name": "r²SCAN+rVV10, with Löwdin's projections of the states", "program": "our DFT code", "known_error": "In our tests on 61 crystals, our DFT code and VASP agreed within 0.05 eV on a centre and 1 point on a share nine times in ten, but another choice of orbitals often changes a share by 10 to 60% of itself, and typically moves a centre by 0.1 eV, or by 0.3 for an early metal's d and 0.7 for a metal's p."}, "notes": ["Our DFT code projects the states on free atoms' orbitals, made orthogonal by Löwdin's method, and our own script averages over energy, so counts and shares are approximate.", "A shell's centre is the mean energy of the middle 80% of its filled states, over all its element's atoms, and its marks are the means around their 10% and 90% points. Its count includes its share of the bonds, so a formally empty shell has one too.", "Energies are from the Fermi level, and states are counted down to −12 eV, or −17 for Sn 5s, Sn 5p, As 4s and As 4p. A shell may have gaps between its marks, so its centre is a mean and needn't be a level. Weight in a distant band can pull a mark far out, and the centre too.", "Densities of states are of both spins, and are converged to about 5%, except beside narrow peaks and in dips. Those at the Fermi level are averaged over about 0.1 eV, so beside a steep edge they take in its tail.", "The rest of the states lies in shells that aren't named, such as most elements' outer s, or in no orbital, as between the atoms. Most metals' empty p shells aren't projected on, so their neighbours' counts and shares take in part of that weight.", "These states are calculated without spin–orbit coupling, which would split Au 5d and Sn 5p."], "structure": {"cell": {"a": 4.068, "c": 50.571}, "sites": [["Au", "3a", 0, 0, 0], ["Sn", "3a", 0, 0, 0.0525], ["Sn", "3a", 0, 0, 0.3083], ["Sn", "3a", 0, 0, 0.5634], ["Sn", "3a", 0, 0, 0.7978], ["As", "3a", 0, 0, 0.2563], ["As", "3a", 0, 0, 0.4884], ["As", "3a", 0, 0, 0.7447]], "relaxed_in": "r²SCAN+rVV10", "starting_structure": "a calculated one from the Alexandria database"}, "values": {"filled_shells": {"Au 5d": {"electrons_per_atom": 9.6, "centre_eV": -5.04, "lower_mark_eV": -6.0, "upper_mark_eV": -3.9}, "Sn 5s": {"electrons_per_atom": 1.6, "centre_eV": -7.33, "lower_mark_eV": -11.5, "upper_mark_eV": -2.1}, "Sn 5p": {"electrons_per_atom": 2.3, "centre_eV": -3.73, "lower_mark_eV": null, "upper_mark_eV": -1.1}, "As 4s": {"electrons_per_atom": 1.6, "centre_eV": -11.38, "lower_mark_eV": -12.8, "upper_mark_eV": -5.7}, "As 4p": {"electrons_per_atom": 3.6, "centre_eV": -3.56, "lower_mark_eV": -7.5, "upper_mark_eV": -1.5}}, "states_at_the_fermi_level_per_eV_per_atom": 0.23, "mean_states_per_eV_per_atom_in_ranges_from_the_fermi_level": {"−1.5 to 0 eV": 0.26, "−0.3 to 0 eV": 0.19, "0 to 0.3 eV": 0.19, "0 to 1.5 eV": 0.43}, "shares_at_the_fermi_level_percent": {"Sn 5p": 49, "As 4p": 19, "Sn 5s": 14, "As 4s": 7, "Au 5d": 5, "the rest": 6}, "states_at_the_fermi_level_per_eV_per_atom_of_its_element": {"Au 5d": 0.084, "Sn 5s": 0.066, "Sn 5p": 0.22, "As 4s": 0.045, "As 4p": 0.11}}, "ground_state": {"method": "r²SCAN+rVV10", "program": "our DFT code", "energy_above_hull_meV_per_atom": 107, "magnetic_order": "none"}, "notes_on_the_results": {"notes": ["Part of Sn 5p lies far down, among the s bands, which pull its lower mark down to −10.0 eV, so that isn't given as a value.", "Within 1.5 eV of the Fermi level the density of states, per eV and atom and averaged over about 0.1 eV, is highest (0.80) at +1.40 eV. Within 1.5 eV of the Fermi level it is lowest (0.14) at −0.30 eV."]}, "run_times": {"this_property": ["Our DFT code, r²SCAN+rVV10 single point with density of states (8 atoms, 10×10×10 k-mesh, 19×19×19 k-mesh for the density of states): 87 s on 16 vCPUs (AMD EPYC)."]}}